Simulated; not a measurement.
{"step": "AlH(dmap)* → AlH* + dmap*", "abbreviations": {"dmap": "1-dimethylamino-2-propoxide, C5H12NO"}, "face": "θ-CuAl₂(001)", "about": "Part of a network of reactions for the thermal atomic layer deposition of CuAl2 on itself. The slab was cut from the crystal at rev-vdW-DF2's lattice (a = 6.044, c = 4.870 Å), and is 7.1 Å thick, with its lowest 55% of atoms held and Al outermost. In rev-vdW-DF2 it had the lowest surface energy of 29 endings of 9 low-index faces that aren't polar, each in its smallest cell, at chemical potentials midway between those of the film's equilibria with its two neighbouring solids. In rev-vdW-DF2's tests of this slab with Cl, CO and an adatom, a finer k-mesh than the energies' moved an energy of adsorption by up to 0.07 eV (5.8%), a wider cell (where the site was the same) by 0.02 eV (1.8%), and more held layers by 0.10 eV (8.0%), where the percentages are of those energies' mean size. The film is taken to be this form of the crystal, though it may grow in another, or be amorphous.", "method": "Plane-wave PAW DFT in our DFT code. rev-vdW-DF2 made the structures and vibrations, from starts that learned potentials proposed, and r²SCAN+rVV10, optB88-vdW and RPBE are single points on those structures. optB88-vdW is close kin to rev-vdW-DF2, so their agreement shows little, and RPBE has no dispersion, so it binds large fragments too weakly. A star marks what is adsorbed. Each fragment is alone in its cell on a clean face, where a film that grows is crowded and rough. Energies are electronic, with no zero-point energy unless they say so. The slab is Al64Cu24, with its lowest 48 atoms held, in a cell of 1.46 nm² by 25 Å, with a dipole correction. Its k-mesh is 3×3 for structures and 3×3 for energies, which are extrapolated from a Gaussian smearing of 0.2 eV. Each energy had a search for lower electronic states. rev-vdW-DF2's also tested for a magnet, and the other methods have spin only where it found one. Wavenumbers are with the slab held still, so by the reduced mass the stretch of a bond to one of its atoms is too low, by up to about half where that atom is much the lighter. Reactants and products are each at their lowest found, and apart, from runs that aren't among those timed here. Atoms count as bonded within 1.22 times the sum of their covalent radii plus 0.1 Å, and hollows of different stacking aren't told apart.", "search": "The learned potential PET-MAD began 64 scans, and refined the lowest. Another learned potential climbed from 32 copies of the lowest tops. DFT tried 3 of the lowest paths, and a lower one may exist. Moves between sites and conformers are taken to be faster than the step. One calculator jumped between all these structures, which is the likely cause of any warning on its trajectory's energy.", "known_errors": ["Against 15 barriers of small molecules on Ru, Rh, Ir and NiAl, derived from measurements (three are those of functionals that match molecular beams, one of them RPBE), the mean absolute error was 0.41 eV (46% of the mean size) in rev-vdW-DF2, 0.50 (55%) in r²SCAN+rVV10, 0.35 (39%) in optB88-vdW and 0.16 (18%) in RPBE. On average rev-vdW-DF2 put the 7 from the gas 0.56 eV (77%) too low, the 5 splittings on the surface 0.29 eV (31%) too low and the 3 recombinations 0.28 eV (22%) too high. In rev-vdW-DF2, 29 differences between them of over 0.2 eV (0.87 on average) were 58% off, and 86% had the right sign. So rev-vdW-DF2 missed our pass mark (0.2 eV and 25%, with differences under 50% off and 85% right in sign). RPBE met it. Trends between faces are barely tested. No measured case had a halogen, a precursor or a large ligand, or was on Mo or a silicide.", "In all 26 whole reactions that were checked against tabulated enthalpies (of metal halides, carbonyls and RuO₄), all four methods put the way from the gaseous precursor to the film too far uphill, by a mean 1.6 to 1.9 eV a molecule (47% to 57% of the mean size). Their spread doesn't show this error, and how it's shared among the steps is unknown.", "A random 162 steps were searched again on PET-MAD alone, about three times as hard and from another seed. In rev-vdW-DF2 its top was over 0.1 eV lower (about 14% of a typical barrier) in 24, and that much higher in 11. Only 10 of the lower ones were converged saddles that lead to the products, and those were at most 0.5 eV lower.", "As a test of the program alone, VASP made r²SCAN+rVV10 single points on the same structures for 1099 steps of smaller fragments without spin. Its barriers differed from our DFT code's by a mean 0.004 eV (0.6% of their mean size), and by at most 0.03."], "outcome": "The top is a saddle that was converged on DFT's forces, with a negative curvature along its mode. DFT relaxations from its two sides gave the structures before and after it. Those could stop at 0.05 eV/Å, so either may be a shelf and no true minimum. It's the highest point of a path of several stages, not all of which DFT followed.", "top_above_the_reactants_eV": {"rev-vdW-DF2": 1.18, "r²SCAN+rVV10": 1.48, "optB88-vdW": 1.15, "RPBE": 1.38, "range": "0.33 eV, 25% of their mean size (0.33 eV without RPBE)"}, "reaction_energy_eV": {"rev-vdW-DF2": 0.13, "r²SCAN+rVV10": 0.11, "optB88-vdW": 0.12, "RPBE": 0.31, "range": "0.20 eV, 119% of their mean size (0.02 eV without RPBE)", "signs": "agree"}, "rates": {"about": "By transition-state theory, at kT/h over the highest in free energy of the top and the two sides, with no tunnelling, diffusion or count of equivalent paths. Where two fragments meet, a constant is per site, and is to be multiplied by both coverages. The adsorbate's atoms vibrate harmonically on a rigid slab, with imaginary modes and those under 50 cm⁻¹ raised to that, which understates the entropy of what is loosely bound.", "°C": [200, 300, 400], "forward": {"rev-vdW-DF2_zero_point_change_to_the_top_eV": -0.06, "rev-vdW-DF2_prefactor_over_the_top_at_300_°C_per_s": "3.3e+12", "log10_rate_constant_per_s": {"rev-vdW-DF2": [0.5, 2.6, 4.1], "r²SCAN+rVV10": [-2.7, 0.0, 1.9], "optB88-vdW": [0.8, 2.9, 4.4], "RPBE": [-1.6, 0.9, 2.6], "range": [3.5, 2.9, 2.5], "range_without_RPBE": [3.5, 2.9, 2.5]}}, "backward": {"rev-vdW-DF2_zero_point_change_to_the_top_eV": -0.02, "rev-vdW-DF2_prefactor_over_the_top_at_300_°C_per_s": "3.8e+12", "log10_rate_constant_per_s": {"rev-vdW-DF2": [1.6, 3.5, 4.9], "r²SCAN+rVV10": [-1.9, 0.7, 2.5], "optB88-vdW": [1.9, 3.7, 5.1], "RPBE": [1.4, 3.4, 4.8], "range": [3.8, 3.0, 2.6], "range_without_RPBE": [3.8, 3.0, 2.6]}}}, "in_rev-vdW-DF2": {"apart": {"AlH(dmap)*": "Al to 4 Al and 1 Cu; O to 1 Al; H to 1 Al", "AlH*": "Al to 4 Al and 1 Cu; H to 1 Al", "dmap*": "O to 2 Al; N to 1 Al"}, "along_the_path": {"before": {"eV_against_the_top_on_the_structures_mesh": -0.41, "parting_Al1–O8_Å": 1.87, "bonded": "Al to 4 Al and 1 Cu; O to 1 Al; H to 1 Al"}, "top": {"eV_against_the_top_on_the_structures_mesh": 0.0, "parting_Al1–O8_Å": 2.49, "bonded": "Al to 2 Al and 1 Cu; O to 2 Al; N to 1 Al; H to 1 Al"}, "after": {"eV_against_the_top_on_the_structures_mesh": -0.38, "parting_Al1–O8_Å": 4.04, "bonded": "Al to 3 Al; O to 2 Al; N to 1 Al; H to 1 Al"}}, "at_the_top": {"bonds_to_the_slab_Å": {"Al1–Al(s)": [2.59, 2.61], "Al1–Cu(s)": [2.96], "O8–Al(s)": [1.94, 2.1], "N12–Al(s)": [2.33], "H21–Al(s)": [1.8]}, "own_bonds_Å": {"C2–C6": 1.52, "C6–O8": 1.45, "C6–C9": 1.52, "C9–N12": 1.49, "N12–C13": 1.48, "N12–C17": 1.48, "Al1–H21": 1.73}, "bader_charge_e": -1.36, "bader_charges_e": {"Al1": 0.58, "C2": 0.02, "C6": 0.45, "O8": -1.43, "C9": 0.29, "N12": -1.07, "C13": 0.28, "C17": 0.28}, "work_function_eV": {"clean": 4.06, "with_it": 3.13}, "d_band_centre_of_the_bonded_atoms_when_clean_eV": -3.8, "largest_move_of_a_slab_atom_Å": 0.63, "wavenumbers_cm-1": "109i 66 72 84 133 150 156 175 196 200 230 239 269 277 319 330 414 453 462 505 552 563 818 828 904 909 988 999 1004 1042 1069 1077 1114 1154 1175 1225 1260 1268 1296 1305 1358 1364 1381 1404 1418 1424 1430 1434 1440 1444 1447 2857 2898 2900 2905 2939 2947 2974 2981 3007 3010 3019 3020", "structure_Å": "Al1 0.00 0.00 1.81; C2 -2.38 -2.31 3.76; H3 -2.13 -1.27 4.00; H4 -3.32 -2.31 3.18; H5 -2.54 -2.87 4.69; C6 -1.27 -2.95 2.95; H7 -1.54 -4.00 2.70; O8 -1.05 -2.26 1.70; C9 0.08 -2.91 3.66; H10 0.31 -1.85 3.87; H11 0.04 -3.45 4.62; N12 1.16 -3.46 2.80; C13 1.23 -4.93 3.00; H14 1.46 -5.16 4.05; H15 0.29 -5.40 2.71; H16 2.04 -5.34 2.36; C17 2.46 -2.88 3.21; H18 3.26 -3.32 2.61; H19 2.44 -1.79 3.04; H20 2.65 -3.08 4.28; H21 -1.67 0.45 1.75; Cu(s) -0.35 -1.04 -0.95; Al(s) -1.62 0.96 0.03; Al(s) 1.88 -0.23 0.01; Al(s) -2.30 -2.13 0.22; Al(s) 0.56 -3.04 0.60"}}, "run_times": ["a search for a fragment's poses with the learned potential PET-MAD (109 atoms): 315 s on 16 vCPUs (AMD EPYC).", "a search for a step's saddles with the learned potential PET-MAD (109 atoms): 5,157 s on 16 vCPUs (AMD EPYC).", "rev-vdW-DF2 search for a saddle and its ends in our DFT code, with the learned potential PET-MAD choosing the steps, 2 runs (109 atoms): 937 to 1,253 s each on 16 vCPUs (AMD EPYC, Intel Xeon).", "rev-vdW-DF2 relaxation of a slab in our DFT code (88 atoms): 45 s on 16 vCPUs (AMD EPYC).", "rev-vdW-DF2 single point on a slab in our DFT code, with a search for lower electronic states, 3 runs (88 to 109 atoms): 29 to 252 s each on 16 vCPUs (AMD EPYC).", "r²SCAN+rVV10 single point on a slab in our DFT code, with a search for lower electronic states, 2 runs (88 to 109 atoms): 112 to 141 s each on 16 vCPUs (AMD EPYC).", "optB88-vdW single point on a slab in our DFT code, with a search for lower electronic states, 2 runs (88 to 109 atoms): 32 to 86 s each on 16 vCPUs (AMD EPYC).", "RPBE single point on a slab in our DFT code, with a search for lower electronic states, 2 runs (88 to 109 atoms): 34 to 40 s each on 16 vCPUs (AMD EPYC).", "searches for saddles and their ends with a learned potential, and not DFT (109 atoms): 34 s on one shared H100.", "rev-vdW-DF2 force constants of an adsorbate by finite differences in our DFT code, 4 runs (109 atoms): 768 to 1,700 s each on 16 vCPUs (AMD EPYC, Intel Xeon)."]}